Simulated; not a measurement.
{"formula": "CoNb2O6", "space_group": "Pbcn", "property": "the electronic and static permittivities, Born charges and optical vibrations at Γ", "method": {"name": "the dielectric response, starting from the crystal as relaxed in B3LYP", "program": "our DFT code", "run_in": "B3LYP", "as_run": ["Our DFT code calculated the response to a field and the vibrations at Γ by perturbation theory in B3LYP, for the relaxed crystal, in its magnetic order. The force constants come from a coarser k-mesh than usual, on which soft polar vibrations come out too soft."], "by_quantity": ["birefringence: B3LYP, of the electrons alone, at long wavelengths; in size", "refractive index: B3LYP, of the electrons alone, at long wavelengths"], "in_general": "Perturbation theory gives the electronic permittivity and, except in most magnets, the Born charges. Where it can't take the ground state's functional, another stands in. Harmonic vibrations give the ions' part. Against measurements, r²SCAN's electronic permittivity was typically 5% off (HSE06's 2%), at worst 31% high or 66% low, and the top frequency 3%. Across 120 crystals, r²SCAN's static permittivity was typically 4% off below 20, and 21% above. Our DFT code gives the electrons' response and force constants. A repeat uses VASP. Our own scripts take slopes where runs give only forces or Berry phases, impose symmetry and sum rules, find the modes, and apply Gonze and Lee's formulas."}, "notes": ["Our DFT code calculated the response to a field and the vibrations at Γ by perturbation theory in B3LYP, for the relaxed crystal, in its magnetic order. The force constants come from a coarser k-mesh than usual, on which soft polar vibrations come out too soft."], "structure": {"cell": {"a": 14.24, "b": 5.803, "c": 5.084}, "sites": [["Co", "4c", 0, 0.1578, 0.25], ["Nb", "8d", 0.1602, 0.3203, 0.7515], ["O", "8d", 0.0792, 0.1219, 0.9061], ["O", "8d", 0.0971, 0.3943, 0.4299], ["O", "8d", 0.2446, 0.3721, 0.0824]], "relaxed_in": "B3LYP", "starting_structure": "a measured one from the Crystallography Open Database"}, "values": {"electronic_permittivity": 4.94, "static_permittivity": 25.5, "refractive_index": 2.222, "birefringence": 0.124, "lowest_optical_vibration_at_Γ_in_cm⁻¹": 68, "highest_vibration_at_Γ_without_the_longitudinal_shift_in_cm⁻¹": 877, "highest_vibration_at_Γ_with_the_longitudinal_shift_in_cm⁻¹": 877}, "notes_on_the_results": {"notes": ["Electronic permittivity ε∞, with the ions held: 4.87 along a, 4.70 along b and 5.25 along c, with a mean of 4.94. Well below the gap and above the vibrations, the mean gives a refractive index of 2.222, and the birefringence is 0.124.", "Born charges in e, as means over directions: Co +2.78 (principal values +2.47, +2.49 and +3.37), Nb +6.21 (principal values +5.33, +6.07 and +7.23), O1 −2.30 (principal values −4.30, −1.47 and −1.12), O2 −2.59 (principal values −4.21, −2.44 and −1.13), O3 −2.71 (principal values −4.69, −2.44 and −1.00).", "Static permittivity, with the ions free and the cell held: 20.3 along a, 22.4 along b and 33.7 along c, with a mean of 25.5. Of the 20.5 that the ions add to the mean, 6.71 comes from the vibration at 221 cm⁻¹ (kinetic energy 70% O, 18% Nb and 12% Co), 3.00 from that at 223 cm⁻¹ (70% O and 23% Co) and 2.04 from that at 166 cm⁻¹ (50% Co, 30% Nb and 20% O). The lowest vibration that adds 0.1 or more is at 123 cm⁻¹ (75% Nb and 20% Co), and adds 0.66. The polar vibrations' mean frequency, weighted by what each adds and taken over inverse squares, is 220 cm⁻¹.", "Optical vibrations at Γ, without the longitudinal shift, run from 68 to 877 cm⁻¹, and number 105. The lowest one's kinetic energy is 75% Nb and 25% O, and the highest one's 86% O and 14% Nb. With the field that a long polar wave brings, the polar vibrations reach 875 cm⁻¹ at most, so the highest frequency is still the 877 of one that isn't polar."]}, "run_times": {"this_calculation": ["Our DFT code, B3LYP DFPT Γ-point phonons with their ground state (36 atoms, 12 k-points, spin-polarised): 3.0 h on 32 vCPUs (Intel Xeon).", "Our DFT code, B3LYP single point (36 atoms, 12 k-points, spin-polarised): 81 s on 16 vCPUs (Intel Xeon).", "Our DFT code, B3LYP DFPT permittivity and Born charges with their ground state (36 atoms, 12 k-points, spin-polarised): 36 min on 32 vCPUs (Intel Xeon).", "Together these used 115 vCPU-hours."]}}